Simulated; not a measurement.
{"formula": "HfTaIr6", "space_group": "P4/mmm", "property": "Mössbauer parameters", "of": {"nucleus": "193Ir"}, "method": {"name": "r²SCAN", "program": "dft", "known_error": "These runs use's own PAW data, which differ from the ground state's."}, "notes": ["Spin–orbit coupling is left out, which can move the gradients at and beside Hf, Ta and Ir. In our tests it moved some heavy elements' by next to nothing, and Bi's in Bi₂Se₃ by over half."], "caution": "Some of these results are doubtful; see the notes after them.", "values": {"sites": {"Ir1": {"isomer_shift_mm_per_s": 0.51, "quadrupole_splitting_mm_per_s": -0.44, "Vzz_1e21_V_per_m2": -2.65, "asymmetry": 0.63, "Vzz_axis": "along c"}, "Ir2": {"isomer_shift_mm_per_s": 0.53, "quadrupole_splitting_mm_per_s": -0.45, "Vzz_1e21_V_per_m2": -2.93, "asymmetry": 0.02, "Vzz_axis": "at right angles to c"}}, "mean_isomer_shift_mm_per_s": 0.52}, "structure": {"cell": {"a": 5.546, "c": 3.915}, "sites": [["Hf", "1a", 0, 0, 0], ["Ta", "1c", 0.5, 0.5, 0], ["Ir", "2f", 0, 0.5, 0], ["Ir", "4k", 0.2544, 0.2544, 0.5]], "relaxed_in": "r²SCAN", "starting_structure": "a guess, made by putting other elements into another crystal's structure, and relaxing or resizing it with learned potentials"}, "ground_state": {"method": "r²SCAN", "program": "dft", "energy_above_hull_meV_per_atom": 0, "magnetic_order": "none"}, "notes_on_the_results": {"notes": ["The parameters are for atoms at rest. Velocities are for the γ ray of 73 keV. The splitting has the sign of eQVzz, for the ground level's tabulated quadrupole moment Q of +751 mb (Stone, IAEA, INDC(NDS)-0833, 2021). A site's number counts its element's sites in the structure's order.", "At Ir1, a coarser mesh of k-points changes the quadrupole splitting by 0.03 mm/s.", "At Ir2, a coarser mesh of k-points changes the quadrupole splitting by 0.04 mm/s.", "By Löwdin's projections in the DFT code, Ir1's d orbitals hold 7.91 electrons, and dxy + dx²−y² − (dxz + dyz)/2 − dz² is +0.05, with z along the axis of Vzz; Ir2's d orbitals hold 7.90 electrons, and dxy + dx²−y² − (dxz + dyz)/2 − dz² is +0.05, with z along the axis of Vzz. These counts move charge from anions to cations, so they compare only between sites with like neighbours, and to about 0.03 electron. A positive imbalance makes Vzz more positive, but uneven p orbitals, which aren't counted, often outweigh it.", "The isomer shift is against Ir metal, from the density at the nucleus by a straight line that is fitted to the measured shifts of 7 sites. So few sites make the known error itself unsure, and five of them are complex ions, which we calculated in salts of our own choice."]}, "run_times": {"this_property": ["r²SCAN single point with electric field gradients (8 atoms, 3,328 k-points): 2.1 min on 4 vCPUs (Intel Xeon).", "r²SCAN single point with electric field gradients on a coarser k-mesh as a check (8 atoms, 1,568 k-points): 82 s on 4 vCPUs (Intel Xeon).", "r²SCAN single point (8 atoms, 784 k-points): 27 s on 4 vCPUs (AMD EPYC).", "Together these used 16 vCPU-minutes."]}}